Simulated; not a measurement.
{"material": "amorphous Ba₀.₈Zr₀.₂O₁.₂ on monolayer WSe₂", "family": "amorphous insulators on monolayer channels", "design": {"channel": "WSe2", "host": "Ba", "guest": "Zr", "share": 0.2, "nitrogen": 0}, "what": "one periodic stack of amorphous Ba₀.₈Zr₀.₂O₁.₂ and monolayer WSe₂, with two interfaces", "formula": "Ba40W12Zr10H8O64Se24", "method": "A stack is periodic, with one perfect trigonal prismatic sheet of 12 formula units between the two faces of a film of the insulator. The film was melted and quenched alone by the learned potential PET-MAD, with every mass set to 25 u, and four hydrogens on each face, which extra anions balance (two H₂O in an oxide). Restraints kept it within 21 Å, the anions apart, and each hydrogen on an anion near its face. That potential, with D3's dispersion, laid the sheet on the film and set the stack's height. Then r²SCAN+rVV10 relaxed its atoms for up to about eight steps at Γ, and r²SCAN at one other k-point lined up the sheet and the film's middle by the potentials at their atoms. The insulator's edges are medians over 6 cells of the glass alone, which PET-MAD quenched and r²SCAN relaxed. They are from PBE0 with 1/ε∞ of exact exchange, in one snapshot of PET-MAD's zero-point and 300 K vibrations. The sheet is cut from the 2H crystal, as r²SCAN+rVV10 relaxes that. Its edges are the free sheet's in HSE06, each moved as spin–orbit coupling moves r²SCAN's. The code is our DFT code, but for the crystal, the spin–orbit shifts and the glass's ε∞, which are VASP's.", "check_against_measurements": {"summary": "This method failed its check, against 20 barriers for holes by photoemission on MoS₂ and WS₂ of one or more layers. A change of insulator was 1.31 eV off (root mean square), where 0.5 was allowed and predicting no change gives 1.28. The values were 1.0 eV off, and the worst, one each of TiO₂ and ZnO, 2.5 eV. Three changes of channel on silica were 0.95 eV off, against 0.57. Six conduction edges by internal photoemission were from 0.4 eV too low to 1.4 eV too high. These figures are from before hydrogen was tethered to the anions in the melt. The channel's gap, which the barrier for electrons subtracts, is unchecked, as are the density, the permittivity and the bonds.", "properties": {}}, "caveats": ["The barriers rest on the dipoles of the film's faces, which the potential and the assumed amount of hydrogen set, and the standard errors leave that out. The potential feels no long-range field, and nothing keeps a film unpolarised. So a stack's barriers are for the film's middle, between faces whose own can differ by 2 eV. An insulator that is grown on a sheet may meet it quite differently, and its screening of the sheet's gap isn't included.", "A stack has a gap if r²SCAN gives it over 0.3 eV at its one k-point. The others are averaged in, and the mean is unsound if they are the majority.", "By our own rule, a cell is partly crystallised if its cations' strongest Bragg peak is over half a perfect crystal's. Glassy ones have 0.15 to 0.4 of it, and some lie between.", "The hybrid's gaps of these glasses can miss those of real films by about 2 eV either way. Silica's is 9.9 eV against a measured 8.9 (Afanas'ev and Stesmans, 2000).", "The quick quench leaves defects in some films, such as molecules of water, or silicon with under four anions."], "this_stack": {"electron_barrier_ev": 2.902, "hole_barrier_ev": -0.46, "r2scan_gap_at_one_k_point_ev": 0.127}, "mean_of_all_stacks": {"electron_barrier_ev": 2.661, "hole_barrier_ev": -0.219, "percent_with_a_gap": 62.5}, "partly_crystallised": false, "strongest_bragg_peak_of_the_cations": 0.325, "closest_pair_across_without_hydrogen": {"atoms": "Se–O", "angstrom": 3.12}, "hydrogens_on_no_anion": 0, "oxygens_with_two_or_more_hydrogens": 0, "quench_ps": 14.7, "structure_from_learned_potential": {"lattice_angstrom": [[11.424, 0.0, 0.0], [-5.712, 9.894, 0.0], [0.0, 0.0, 28.392]], "sites_fractional": [["W", 0.1601, 0.645, 0.0678], ["Se", 0.8255, 0.3072, 0.0088], ["Se", 0.8254, 0.3084, 0.1263], ["W", 0.3256, 0.9754, 0.0679], ["Se", 0.9931, 0.6427, 0.0089], ["Se", 0.9907, 0.6412, 0.1254], ["W", 0.1597, 0.1419, 0.068], ["Se", 0.8267, 0.8093, 0.0093], ["Se", 0.8252, 0.8071, 0.1255], ["W", 0.3295, 0.4761, 0.0677], ["Se", 0.9933, 0.1419, 0.0098], ["Se", 0.992, 0.1409, 0.1268], ["W", 0.4914, 0.8075, 0.068], ["Se", 0.1586, 0.4759, 0.0113], ["Se", 0.1604, 0.4742, 0.1246], ["W", 0.4927, 0.3086, 0.0676], ["Se", 0.1603, 0.9763, 0.009], ["Se", 0.1592, 0.976, 0.1265], ["W", 0.658, 0.6414, 0.0672], ["Se", 0.326, 0.3081, 0.009], ["Se", 0.327, 0.3088, 0.1264], ["W", 0.8257, 0.9753, 0.0681], ["Se", 0.4923, 0.6425, 0.0084], ["Se", 0.4936, 0.6424, 0.1266], ["W", 0.6597, 0.1425, 0.0681], ["Se", 0.3263, 0.8096, 0.0088], ["Se", 0.3261, 0.8093, 0.1267], ["W", 0.8259, 0.4741, 0.0672], ["Se", 0.4928, 0.1416, 0.0094], ["Se", 0.493, 0.1427, 0.1263], ["W", 0.9941, 0.81, 0.0675], ["Se", 0.6593, 0.4745, 0.0091], ["Se", 0.6601, 0.4755, 0.1257], ["W", 0.9896, 0.306, 0.0681], ["Se", 0.6581, 0.9747, 0.0102], ["Se", 0.6589, 0.9746, 0.1267], ["Zr", 0.2966, 0.5676, 0.5673], ["Ba", 0.2296, 0.2384, 0.7116], ["O", 0.6287, 0.0949, 0.2619], ["Ba", 0.8929, 0.9214, 0.3829], ["O", 0.5248, 0.7908, 0.3516], ["Ba", 0.5578, 0.2302, 0.6699], ["Ba", 0.1383, 0.5024, 0.672], ["O", 0.1167, 0.7809, 0.4648], ["O", 0.813, 0.3154, 0.4856], ["O", 0.2855, 0.0792, 0.6527], ["Ba", 0.0781, 0.3723, 0.3529], ["O", 0.8176, 0.2987, 0.3315], ["O", 0.3188, 0.5206, 0.3254], ["O", 0.2102, 0.6637, 0.7464], ["O", 0.6829, 0.5507, 0.3421], ["O", 0.6106, 0.074, 0.8959], ["O", 0.0231, 0.8589, 0.8924], ["Ba", 0.8094, 0.1403, 0.7062], ["Ba", 0.901, 0.2481, 0.5901], ["O", 0.2556, 0.6083, 0.8462], ["Ba", 0.6325, 0.8296, 0.2667], ["Zr", 0.2733, 0.5426, 0.7795], ["O", 0.0518, 0.3636, 0.7558], ["Ba", 0.798, 0.8499, 0.7843], ["O", 0.0153, 0.7221, 0.662], ["O", 0.5003, 0.2274, 0.3649], ["Ba", 0.5791, 0.1833, 0.541], ["Ba", 0.279, 0.9427, 0.7386], ["Ba", 0.8649, 0.5502, 0.5994], ["Ba", 0.4756, 0.8168, 0.8567], ["Ba", 0.3235, 0.4227, 0.2501], ["O", 0.973, 0.7235, 0.3799], ["Zr", 0.8306, 0.2172, 0.2735], ["Ba", 0.5727, 0.1536, 0.8115], ["Zr", 0.1689, 0.814, 0.3932], ["Ba", 0.5981, 0.0624, 0.3607], ["O", 0.5269, 0.3495, 0.867], ["O", 0.3221, 0.2246, 0.2935], ["O", 0.3262, 0.4414, 0.6049], ["O", 0.4566, 0.689, 0.5269], ["O", 0.7616, 0.742, 0.589], ["O", 0.8425, 0.6518, 0.8079], ["O", 0.7273, 0.8668, 0.6946], ["O", 0.6858, 0.6092, 0.46], ["Ba", 0.5089, 0.4735, 0.5201], ["Ba", 0.248, 0.1209, 0.8454], ["Ba", 0.0836, 0.5228, 0.4752], ["Ba", 0.0565, 0.0705, 0.2631], ["O", 0.3229, 0.9428, 0.8272], ["O", 0.0218, 0.2832, 0.4357], ["O", 0.3638, 0.7129, 0.62], ["O", 0.1052, 0.5389, 0.5675], ["Ba", 0.9141, 0.6623, 0.2955], ["O", 0.3007, 0.1954, 0.5027], ["O", 0.0987, 0.9278, 0.5499], ["O", 0.862, 0.8332, 0.2441], ["Ba", 0.779, 0.4944, 0.4119], ["O", 0.266, 0.2842, 0.4028], ["O", 0.6542, 0.4724, 0.7092], ["Ba", 0.4792, 0.8555, 0.4655], ["Ba", 0.362, 0.968, 0.2518], ["Ba", 0.2045, 0.4264, 0.9008], ["Zr", 0.2998, 0.1534, 0.365], ["O", 0.3437, 0.497, 0.717], ["O", 0.3886, 0.2006, 0.7675], ["O", 0.5788, 0.5556, 0.237], ["O", 0.0504, 0.1939, 0.8732], ["Ba", 0.564, 0.5622, 0.6492], ["Ba", 0.2344, 0.8591, 0.6055], ["Ba", 0.8188, 0.0393, 0.9021], ["O", 0.3665, 0.7441, 0.2585], ["O", 0.5373, 0.0357, 0.7317], ["Zr", 0.0226, 0.2175, 0.8039], ["Ba", 0.8622, 0.8336, 0.5087], ["Zr", 0.8395, 0.1552, 0.4739], ["Zr", 0.324, 0.7054, 0.3294], ["O", 0.2907, 0.009, 0.418], ["O", 0.0112, 0.4868, 0.9005], ["O", 0.6497, 0.1048, 0.6174], ["O", 0.1114, 0.8047, 0.2291], ["O", 0.0646, 0.0257, 0.4532], ["O", 0.3667, 0.9632, 0.5201], ["Ba", 0.201, 0.183, 0.5878], ["O", 0.3197, 0.889, 0.3367], ["O", 0.8191, 0.1071, 0.8069], ["O", 0.6035, 0.3938, 0.5891], ["O", 0.4782, 0.6825, 0.7863], ["O", 0.2469, 0.3657, 0.8124], ["Ba", 0.6172, 0.8784, 0.591], ["Ba", 0.0969, 0.7039, 0.8447], ["O", 0.6878, 0.0296, 0.5188], ["O", 0.2418, 0.4217, 0.5047], ["Ba", 0.9333, 0.8958, 0.65], ["O", 0.8758, 0.3837, 0.6609], ["Zr", 0.2146, 0.98, 0.4897], ["Ba", 0.5961, 0.35, 0.2888], ["O", 0.0499, 0.0766, 0.7733], ["O", 0.1147, 0.9997, 0.3413], ["Ba", 0.7686, 0.6461, 0.89], ["O", 0.6979, 0.8076, 0.8707], ["O", 0.1143, 0.6028, 0.3146], ["O", 0.2454, 0.685, 0.4039], ["O", 0.9853, 0.1513, 0.5173], ["O", 0.7426, 0.0227, 0.423], ["O", 0.0384, 0.3058, 0.2555], ["O", 0.8449, 0.0592, 0.3018], ["Zr", 0.1561, 0.2335, 0.4679], ["Ba", 0.5291, 0.4637, 0.7843], ["Ba", 0.8984, 0.5559, 0.7303], ["Ba", 0.4991, 0.5558, 0.3863], ["O", 0.0067, 0.1613, 0.6465], ["Ba", 0.4858, 0.8005, 0.7082], ["O", 0.8367, 0.4104, 0.2398], ["Ba", 0.1143, 0.5701, 0.2294], ["H", 0.8301, 0.7752, 0.217], ["H", 0.0565, 0.8179, 0.2065], ["H", 0.8089, 0.4005, 0.2073], ["H", 0.6105, 0.5629, 0.2052], ["H", 0.9326, 0.4363, 0.9198], ["H", 0.0524, 0.8914, 0.9239], ["H", 0.5432, 0.3264, 0.898], ["H", 0.5685, 0.0885, 0.9229]]}, "structure_after_r2scan": {"lattice_angstrom": [[11.424, 0.0, 0.0], [-5.712, 9.894, 0.0], [0.0, 0.0, 28.392]], "sites_fractional": [["W", 0.1236, 0.6014, 0.0677], ["Se", 0.7912, 0.266, 0.0083], ["Se", 0.7904, 0.2657, 0.1265], ["W", 0.2911, 0.9335, 0.0678], ["Se", 0.9588, 0.6017, 0.0082], ["Se", 0.9573, 0.6002, 0.127], ["W", 0.1252, 0.1007, 0.0681], ["Se", 0.7922, 0.7675, 0.0091], ["Se", 0.7901, 0.7657, 0.1267], ["W", 0.2923, 0.433, 0.0675], ["Se", 0.9586, 0.0995, 0.0096], ["Se", 0.9573, 0.0991, 0.1272], ["W", 0.4573, 0.766, 0.0674], ["Se", 0.1223, 0.433, 0.0101], ["Se", 0.1242, 0.4316, 0.1255], ["W", 0.4577, 0.2667, 0.0673], ["Se", 0.1248, 0.9337, 0.0095], ["Se", 0.125, 0.9345, 0.1268], ["W", 0.6243, 0.5999, 0.0673], ["Se", 0.2908, 0.2661, 0.0084], ["Se", 0.2923, 0.2671, 0.1267], ["W", 0.7906, 0.9328, 0.0681], ["Se", 0.4578, 0.6, 0.0083], ["Se", 0.458, 0.6002, 0.1264], ["W", 0.6246, 0.1, 0.0675], ["Se", 0.2904, 0.7666, 0.0085], ["Se", 0.2922, 0.7676, 0.1264], ["W", 0.7934, 0.4339, 0.0672], ["Se", 0.4577, 0.0996, 0.0087], ["Se", 0.4584, 0.1008, 0.1264], ["W", 0.9581, 0.7667, 0.0682], ["Se", 0.6257, 0.4335, 0.0085], ["Se", 0.6257, 0.433, 0.1257], ["W", 0.9557, 0.2646, 0.0679], ["Se", 0.624, 0.933, 0.0089], ["Se", 0.6234, 0.9327, 0.1267], ["Zr", 0.303, 0.5799, 0.5655], ["Ba", 0.2273, 0.2471, 0.7121], ["O", 0.6586, 0.0924, 0.2561], ["Ba", 0.9103, 0.9257, 0.3849], ["O", 0.5475, 0.804, 0.3482], ["Ba", 0.5607, 0.2427, 0.6694], ["Ba", 0.1435, 0.5173, 0.6699], ["O", 0.1533, 0.8004, 0.4636], ["O", 0.8253, 0.3286, 0.4824], ["O", 0.2852, 0.087, 0.655], ["Ba", 0.0976, 0.3799, 0.3524], ["O", 0.8336, 0.3056, 0.3282], ["O", 0.3397, 0.5325, 0.3253], ["O", 0.2193, 0.6824, 0.7447], ["O", 0.7023, 0.5648, 0.34], ["O", 0.6036, 0.0936, 0.8982], ["O", 0.0151, 0.8679, 0.8951], ["Ba", 0.812, 0.1526, 0.7045], ["Ba", 0.9115, 0.2627, 0.5886], ["O", 0.2612, 0.6282, 0.8447], ["Ba", 0.6555, 0.8452, 0.2663], ["Zr", 0.2724, 0.5551, 0.7778], ["O", 0.0534, 0.3845, 0.7586], ["Ba", 0.8012, 0.8676, 0.7842], ["O", 0.0162, 0.731, 0.6625], ["O", 0.528, 0.2461, 0.3669], ["Ba", 0.5927, 0.2025, 0.5408], ["Ba", 0.2785, 0.9532, 0.7385], ["Ba", 0.8702, 0.5651, 0.5988], ["Ba", 0.4799, 0.844, 0.8463], ["Ba", 0.351, 0.4345, 0.2532], ["O", 0.9921, 0.7238, 0.3824], ["Zr", 0.8549, 0.2233, 0.2717], ["Ba", 0.5743, 0.1757, 0.8096], ["Zr", 0.1913, 0.8352, 0.3921], ["Ba", 0.6244, 0.0715, 0.3611], ["O", 0.5223, 0.3683, 0.8698], ["O", 0.3434, 0.2311, 0.2946], ["O", 0.3367, 0.4555, 0.6024], ["O", 0.463, 0.7053, 0.5256], ["O", 0.764, 0.7534, 0.5894], ["O", 0.8435, 0.6648, 0.8091], ["O", 0.7345, 0.8817, 0.6959], ["O", 0.702, 0.6275, 0.459], ["Ba", 0.5194, 0.4913, 0.5205], ["Ba", 0.2487, 0.1387, 0.8448], ["Ba", 0.0958, 0.5369, 0.4727], ["Ba", 0.0788, 0.0716, 0.2671], ["O", 0.3186, 0.957, 0.8293], ["O", 0.0344, 0.2925, 0.4343], ["O", 0.3666, 0.7223, 0.619], ["O", 0.1099, 0.5465, 0.5659], ["Ba", 0.939, 0.6688, 0.2985], ["O", 0.3128, 0.2096, 0.503], ["O", 0.1047, 0.9375, 0.5489], ["O", 0.8898, 0.8372, 0.2406], ["Ba", 0.7849, 0.4969, 0.4135], ["O", 0.2808, 0.2916, 0.4018], ["O", 0.6558, 0.4801, 0.7101], ["Ba", 0.479, 0.8748, 0.467], ["Ba", 0.3823, 0.9759, 0.2528], ["Ba", 0.2261, 0.4524, 0.8988], ["Zr", 0.3263, 0.1647, 0.3673], ["O", 0.3391, 0.505, 0.7161], ["O", 0.3895, 0.2129, 0.7685], ["O", 0.6129, 0.5782, 0.2332], ["O", 0.0464, 0.2234, 0.8763], ["Ba", 0.569, 0.5742, 0.6491], ["Ba", 0.2391, 0.8705, 0.6062], ["Ba", 0.8094, 0.0586, 0.8995], ["O", 0.3872, 0.7545, 0.2574], ["O", 0.5366, 0.0424, 0.7352], ["Zr", 0.0238, 0.2375, 0.8058], ["Ba", 0.8676, 0.8575, 0.5102], ["Zr", 0.8535, 0.1681, 0.4734], ["Zr", 0.3452, 0.7182, 0.3297], ["O", 0.3208, 0.0278, 0.4198], ["O", 0.0322, 0.5178, 0.9128], ["O", 0.6608, 0.1182, 0.6209], ["O", 0.1313, 0.8111, 0.2241], ["O", 0.081, 0.0351, 0.4526], ["O", 0.3795, 0.9841, 0.5247], ["Ba", 0.2114, 0.1965, 0.5881], ["O", 0.348, 0.9047, 0.336], ["O", 0.8192, 0.1233, 0.809], ["O", 0.6075, 0.405, 0.5904], ["O", 0.4808, 0.6904, 0.7836], ["O", 0.2479, 0.3798, 0.8129], ["Ba", 0.6205, 0.892, 0.5907], ["Ba", 0.1002, 0.7231, 0.8476], ["O", 0.7044, 0.0511, 0.5203], ["O", 0.253, 0.4345, 0.5028], ["Ba", 0.938, 0.9083, 0.6502], ["O", 0.8786, 0.396, 0.6607], ["Zr", 0.2266, 0.9945, 0.4906], ["Ba", 0.6214, 0.3621, 0.2901], ["O", 0.0502, 0.094, 0.7768], ["O", 0.1454, 0.9929, 0.3449], ["Ba", 0.7615, 0.6575, 0.8887], ["O", 0.6937, 0.8222, 0.8714], ["O", 0.135, 0.6112, 0.3119], ["O", 0.2684, 0.7015, 0.4005], ["O", 0.9991, 0.1639, 0.5165], ["O", 0.7583, 0.0269, 0.4247], ["O", 0.0619, 0.3108, 0.2529], ["O", 0.8737, 0.0715, 0.304], ["Zr", 0.1702, 0.2468, 0.4676], ["Ba", 0.529, 0.4789, 0.7836], ["Ba", 0.9019, 0.5641, 0.7306], ["Ba", 0.5216, 0.5751, 0.3873], ["O", 0.0143, 0.1761, 0.6464], ["Ba", 0.4884, 0.8112, 0.706], ["O", 0.8578, 0.4116, 0.2372], ["Ba", 0.1383, 0.5788, 0.2295], ["H", 0.8161, 0.7524, 0.2292], ["H", 0.054, 0.8208, 0.216], ["H", 0.8241, 0.4021, 0.2055], ["H", 0.6294, 0.5693, 0.2005], ["H", 0.9422, 0.4424, 0.9173], ["H", 0.0462, 0.9161, 0.9244], ["H", 0.5481, 0.3373, 0.8975], ["H", 0.5278, 0.088, 0.915]]}, "definitions": "The barrier for holes is the channel's valence edge less the insulator's, and that for electrons is the insulator's conduction edge less the channel's. By our own rule, the glass's valence edge passes over one filled level for every 20 anions, which in oxides usually puts it 0.2 to 0.7 eV under the highest, and with nitrogen can put it further. Its conduction edge passes over up to as many empty levels that are spread over fewer than ten atoms.", "run_times": ["r²SCAN and HSE06 on the channel in our DFT code, 2 runs (3 to 12 atoms): 24 to 45 s each on 16 vCPUs (AMD EPYC, Intel Xeon).", "melt, quench and vibrations of the glass with PET-MAD, 6 runs (88 atoms): 732 to 1,873 s each on 4 vCPUs (AMD EPYC, Intel Xeon).", "r²SCAN relaxation of the glass in our DFT code, 6 runs (88 atoms): 224 to 3,549 s each on 16 vCPUs (AMD EPYC, Intel Xeon).", "levels of the glass in our DFT code, once with HSE06 and twice with dielectric-dependent PBE0, 6 runs (88 atoms): 292 to 3,812 s each on 16 vCPUs (AMD EPYC, Intel Xeon).", "melt and quench of the film with PET-MAD, 16 runs (122 atoms): 1,256 to 3,727 s each on 4 vCPUs (AMD EPYC).", "relaxation of the sheet on the film with PET-MAD and D3, 16 runs (158 atoms): 261 to 761 s each on 4 vCPUs (AMD EPYC, Intel Xeon).", "r²SCAN+rVV10 relaxation of the stack in our DFT code, 16 runs (158 atoms): 106 to 368 s each on 16 vCPUs (AMD EPYC, Intel Xeon)."]}